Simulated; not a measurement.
{"material": "amorphous SiO₂/largely crystalline HfO₂ with an oxide layer of 75% Ho and 25% U", "family": "dipole layers between amorphous silica and largely crystalline hafnia", "design": {"dopant": "U", "codopant": "Ho", "share": 75}, "added_cations_1e14_per_cm2": {"Ho": 5.44, "U": 1.81}, "method": "Learned potentials made this structure. NEP89 quenched the two films, and PET-MAD relaxed them, and then, with every mass set to 25 u, melted the middle of the stack at 5000 K, held it at 3200 K for 4.5 ps, cooled it to 1400 K in 9 ps and then to 100 K, and relaxed it. r²SCAN in our DFT code at 500 eV (PAW, Γ point, dipole correction) then relaxed it for up to 12 steps, towards 0.12 eV/Å. Atoms tagged 0 stayed where the potentials put them, and those tagged 2 moved as one body. The undoped stacks' and crystalline oxides' values were calculated beforehand in our DFT code, with the same PAW files. A threshold shift is the vacuum step of a blank, which is the same stack with a layer of HfO₂, less this stack's. The learned potential is poor for open 4f shells, so it melted Y in place of Ho, and only the DFT relaxation tells the two apart. There Ho is trivalent, with its 4f electrons held in the core, so their levels are left out of the gap.", "check_against_measurements": "This method missed its check: for six elements, differences between mean shifts were 0.32 V off, where 0.25 was allowed and predicting no change gives 0.44. That supports a large change's direction, and not its size. The other quantities are unchecked. No measured shift was compared for Ho. No measured shift was compared for U.", "limits": "There is no silicon channel, gate metal or fixed charge, and the layer was put at the interface by hand. The potentials have no explicit long-range electrostatics. PET-MAD's energies favour large dipoles more than r²SCAN's do, so it probably exaggerates differences between layers. The slab's free faces can set its gap. The melt's height is fixed by an assumed volume for each oxide, which the added thickness mostly repeats.", "note": "This is one small glass. Its step scatters from glass to glass by 0.6 to 1.2 V, depending on the layer, so only the mean of many is a prediction. A state's shares are as our DFT code divides it among the atoms, and another division would give other shares.", "caution": "Some of these results are doubtful; see the notes after them.", "zero_of_the_shifts": "The blank only adds HfO₂ to HfO₂, which should shift nothing, yet its vacuum step lies 0.26 ± 0.05 V from that of the stack with no layer, for an unknown cause. So the zero of these shifts is unsure by about that much, and those from the blank were mostly more negative than the measured ones. This layer's mean shift is negative from the blank and positive from the stack with no layer, so the calculation doesn't show which way it moves a threshold.", "threshold_shift_of_all_cells_V": {"mean": -0.225, "standard_error": 0.073, "cells": 126, "mean_from_the_stack_with_no_layer": 0.042}, "r2SCAN": {"vacuum_step_hafnia_less_silica_eV": -1.766, "slab_gap_eV": 1.494, "highest_filled_state_shares": {"O": 0.95, "Si": 0.03, "Hf": 0.01, "Ho": 0.01, "U": 0.01}, "lowest_empty_state_shares": {"O": 0.13, "Si": 0.0, "Hf": 0.01, "Ho": 0.0, "U": 0.86}, "threshold_shift_V": -0.011, "largest_force_left_eV_per_angstrom": 0.112, "dopants": {"Ho": {"effective_coordination_number": 4.93, "oxygen_bond_angstrom": 2.25, "share_of_its_oxygens_on_Si": 0.57, "share_of_its_oxygens_on_Hf": 0.39}, "U": {"effective_coordination_number": 5.17, "oxygen_bond_angstrom": 2.083, "share_of_its_oxygens_on_Si": 0.08, "share_of_its_oxygens_on_Hf": 0.92}}, "Si_O_Si_bridges": 41, "oxygens_on_one_Si": 14, "O_O_bonds": 0}, "structure_from_the_learned_potentials": {"cell_angstrom": [10.5, 10.5, 30.0], "elements": "O O Si O Si Si Si O O O O Si O O O O O O O Si O Si O Si O Si Si O O Si O Si O O O O O Si O O Si O Si Si O O Si O O O O Si Si O O O Si O Si O O O O O O O O Si O Si Si O O O O O Hf O O Hf Hf Hf O O Hf O O O O O Hf O O Hf Hf Hf Hf O O O O O Hf O Hf O O O Hf O O O O O O O Hf Hf Hf Hf Hf O Hf Hf O O O O O O Hf O O Hf O O O Hf O O Hf O O O O O O O O Ho O Ho U Ho U O O O O Ho Ho O O O Ho O O", "tags": "10101110010010010110101010010010010000111011101000000100111001110110001011212111111121122221121212111121122121122222111111212111111121111221111111111111111111111111111", "positions_angstrom": [[3.578, 1.199, 9.99], [4.858, 1.587, 7.682], [4.929, 6.834, 9.594], [4.294, 5.002, 6.76], [0.564, 3.424, 11.256], [2.958, 1.652, 11.416], [3.043, 0.543, 14.064], [9.667, 4.363, 6.164], [8.791, 8.791, 8.308], [1.339, 1.969, 11.136], [9.619, 6.216, 7.828], [8.195, 3.984, 6.785], [4.014, 5.855, 10.58], [8.882, 0.385, 5.213], [7.023, 5.058, 6.429], [9.634, 3.52, 10.53], [2.601, 3.229, 5.948], [4.365, 1.072, 14.829], [7.477, 2.014, 10.273], [2.325, 1.642, 6.049], [9.24, 1.287, 17.956], [7.65, 1.052, 6.059], [5.758, 8.24, 19.064], [9.894, 7.629, 8.564], [5.63, 9.907, 12.588], [5.708, 5.776, 7.017], [1.197, 8.036, 6.288], [9.711, 6.616, 12.627], [0.794, 8.129, 7.886], [0.125, 5.529, 6.734], [5.609, 7.931, 10.557], [8.999, 10.402, 8.313], [2.305, 1.253, 7.652], [3.762, 2.862, 12.026], [0.942, 1.291, 5.306], [7.701, 0.554, 7.611], [5.988, 5.991, 8.604], [3.509, 1.893, 8.559], [7.364, 9.881, 10.72], [7.371, 7.898, 12.456], [2.602, 5.727, 11.489], [0.524, 9.231, 5.436], [6.411, 8.917, 11.621], [7.486, 8.234, 15.908], [10.06, 0.592, 15.383], [8.339, 3.732, 8.382], [0.149, 7.604, 11.67], [3.242, 3.494, 8.568], [4.696, 9.592, 7.125], [5.389, 7.23, 6.355], [7.774, 2.646, 6.006], [4.857, 0.524, 6.424], [4.173, 8.086, 7.032], [7.112, 4.478, 10.76], [3.883, 7.493, 8.526], [3.593, 0.827, 5.44], [8.08, 3.501, 9.962], [1.699, 7.062, 11.604], [8.22, 6.835, 13.306], [1.544, 5.079, 7.394], [6.196, 0.616, 5.525], [8.785, 1.054, 12.395], [2.872, 0.356, 12.436], [10.061, 7.452, 10.154], [0.556, 6.672, 5.667], [9.418, 0.442, 9.78], [3.164, 5.284, 12.938], [10.387, 0.167, 5.793], [2.803, 8.039, 6.172], [2.924, 4.26, 7.163], [8.243, 0.722, 10.883], [10.269, 0.291, 7.403], [5.03, 2.87, 21.196], [8.485, 1.12, 22.002], [6.089, 4.524, 22.963], [9.887, 9.642, 19.153], [1.814, 6.27, 23.94], [4.992, 6.25, 21.492], [4.639, 4.754, 18.914], [1.477, 6.422, 20.372], [5.962, 6.403, 18.384], [9.639, 2.459, 16.34], [4.987, 2.357, 17.327], [8.466, 7.877, 22.021], [9.499, 1.021, 23.718], [10.244, 4.111, 15.249], [1.598, 9.455, 18.046], [6.087, 1.023, 22.971], [8.285, 2.771, 24.065], [3.143, 8.022, 23.902], [6.977, 6.276, 22.345], [9.267, 6.919, 18.125], [3.003, 8.102, 20.184], [1.814, 9.767, 23.944], [4.043, 8.018, 22.048], [6.977, 2.772, 22.346], [1.603, 2.646, 20.191], [8.283, 6.266, 24.06], [7.559, 2.775, 20.303], [7.429, 5.425, 13.41], [1.579, 6.098, 18.395], [10.056, 5.937, 20.292], [9.501, 4.522, 23.705], [1.596, 4.602, 10.836], [5.844, 3.023, 19.121], [3.139, 1.02, 23.891], [0.062, 2.764, 23.002], [0.205, 3.465, 12.83], [6.977, 9.774, 22.348], [8.444, 4.527, 21.948], [2.62, 6.402, 22.138], [8.282, 9.768, 24.071], [0.061, 6.269, 23.004], [0.061, 9.767, 23.013], [6.086, 8.023, 22.972], [0.774, 4.517, 24.778], [3.981, 4.575, 22.008], [4.02, 0.984, 22.054], [4.905, 9.983, 19.189], [8.753, 4.512, 19.714], [3.082, 5.013, 17.573], [6.088, 0.985, 19.186], [9.499, 8.022, 23.714], [8.998, 7.934, 20.033], [3.141, 4.523, 23.89], [2.627, 9.812, 22.106], [2.304, 4.54, 20.67], [3.208, 0.744, 20.026], [6.53, 9.284, 15.213], [8.041, 2.372, 15.308], [10.211, 9.911, 17.066], [5.066, 9.775, 21.368], [0.774, 1.022, 24.787], [9.08, 0.937, 19.963], [8.498, 7.401, 14.837], [0.473, 8.018, 16.291], [7.433, 6.371, 20.19], [1.813, 2.769, 23.938], [0.773, 8.016, 24.785], [3.992, 10.19, 17.406], [1.539, 9.663, 20.024], [1.362, 1.422, 16.92], [0.439, 8.152, 20.803], [2.618, 2.573, 22.059], [4.131, 6.687, 17.253], [3.178, 3.688, 16.019], [0.12, 9.075, 12.284], [7.102, 4.455, 18.438], [10.165, 3.047, 19.99], [2.781, 8.407, 16.53], [0.564, 0.858, 20.581], [1.836, 4.056, 14.265], [10.369, 6.087, 16.743], [6.431, 0.706, 14.135], [3.237, 1.711, 16.857], [9.744, 4.325, 17.718], [6.831, 6.991, 16.744], [1.707, 5.749, 15.911], [2.517, 3.114, 18.48], [5.458, 4.266, 12.191], [0.262, 0.432, 13.222], [8.481, 9.079, 16.879], [6.492, 2.718, 13.128], [7.845, 9.725, 20.501], [8.467, 3.507, 13.458], [2.474, 9.725, 14.802], [1.962, 1.771, 14.307]]}, "structure_after_r2SCAN": {"cell_angstrom": [10.5, 10.5, 30.0], "elements": "O O Si O Si Si Si O O O O Si O O O O O O O Si O Si O Si O Si Si O O Si O Si O O O O O Si O O Si O Si Si O O Si O O O O Si Si O O O Si O Si O O O O O O O O Si O Si Si O O O O O Hf O O Hf Hf Hf O O Hf O O O O O Hf O O Hf Hf Hf Hf O O O O O Hf O Hf O O O Hf O O O O O O O Hf Hf Hf Hf Hf O Hf Hf O O O O O O Hf O O Hf O O O Hf O O Hf O O O O O O O O Ho O Ho U Ho U O O O O Ho Ho O O O Ho O O", "tags": "10101110010010010110101010010010010000111011101000000100111001110110001011212111111121122221121212111121122121122222111111212111111121111221111111111111111111111111111", "positions_angstrom": [[3.729, 1.282, 10.02], [4.858, 1.587, 7.682], [4.876, 6.757, 9.578], [4.294, 5.002, 6.76], [0.472, 3.278, 11.234], [2.856, 1.658, 11.322], [3.044, 0.31, 13.873], [9.667, 4.363, 6.164], [8.791, 8.791, 8.308], [1.354, 2.012, 10.693], [9.619, 6.216, 7.828], [8.195, 3.984, 6.785], [3.898, 5.749, 10.481], [8.882, 0.385, 5.213], [7.023, 5.058, 6.429], [9.465, 3.546, 10.693], [2.601, 3.229, 5.948], [4.396, 0.862, 14.573], [7.401, 1.967, 10.225], [2.325, 1.642, 6.049], [9.208, 1.208, 17.723], [7.65, 1.052, 6.059], [5.783, 8.031, 18.838], [9.894, 7.629, 8.564], [5.596, 9.776, 12.555], [5.708, 5.776, 7.017], [1.197, 8.036, 6.288], [9.74, 6.472, 12.532], [0.794, 8.129, 7.886], [0.125, 5.529, 6.734], [5.535, 7.773, 10.628], [8.999, 10.402, 8.313], [2.305, 1.253, 7.652], [3.466, 2.846, 12.196], [0.942, 1.291, 5.306], [7.701, 0.554, 7.611], [5.988, 5.991, 8.604], [3.509, 1.893, 8.559], [7.229, 9.804, 10.6], [7.443, 7.838, 12.365], [2.598, 5.733, 11.534], [0.524, 9.231, 5.436], [6.386, 8.804, 11.579], [7.618, 8.111, 15.796], [10.087, 0.399, 15.201], [8.339, 3.732, 8.382], [0.146, 7.551, 11.649], [3.242, 3.494, 8.568], [4.696, 9.592, 7.125], [5.389, 7.23, 6.355], [7.774, 2.646, 6.006], [4.857, 0.524, 6.424], [4.173, 8.086, 7.032], [6.921, 4.403, 10.691], [3.883, 7.493, 8.526], [3.593, 0.827, 5.44], [7.961, 3.472, 9.932], [1.727, 7.085, 11.6], [8.244, 6.717, 13.192], [1.544, 5.079, 7.394], [6.196, 0.616, 5.525], [8.561, 0.906, 12.38], [2.662, 0.317, 12.264], [10.073, 7.413, 10.138], [0.556, 6.672, 5.667], [9.36, 0.42, 9.807], [3.301, 5.327, 12.93], [10.387, 0.167, 5.793], [2.803, 8.039, 6.172], [2.924, 4.26, 7.163], [8.103, 0.636, 10.829], [10.269, 0.291, 7.403], [5.141, 2.669, 20.896], [8.587, 0.944, 21.702], [6.205, 4.344, 22.653], [10.069, 9.529, 18.882], [1.93, 6.09, 23.63], [5.116, 6.066, 21.173], [4.711, 4.523, 18.666], [1.587, 6.247, 20.069], [6.023, 6.203, 18.155], [9.718, 2.283, 16.152], [5.011, 2.136, 17.068], [8.587, 7.693, 21.704], [9.615, 0.841, 23.408], [10.379, 4.047, 15.016], [1.74, 9.045, 17.816], [6.204, 0.843, 22.66], [8.401, 2.591, 23.754], [3.26, 7.842, 23.591], [7.093, 6.096, 22.035], [9.446, 6.669, 17.794], [3.093, 7.881, 19.915], [1.93, 9.587, 23.633], [4.163, 7.831, 21.743], [7.094, 2.592, 22.035], [1.689, 2.475, 19.912], [8.399, 6.086, 23.75], [7.662, 2.611, 20.012], [7.425, 5.317, 13.271], [1.652, 5.846, 18.084], [10.16, 5.776, 19.992], [9.617, 4.342, 23.395], [1.437, 4.587, 11.203], [5.95, 2.814, 18.822], [3.256, 0.84, 23.581], [0.179, 2.584, 22.691], [0.197, 2.829, 12.779], [7.094, 9.594, 22.038], [8.559, 4.358, 21.642], [2.743, 6.201, 21.838], [8.399, 9.588, 23.76], [0.178, 6.089, 22.694], [0.178, 9.587, 22.703], [6.203, 7.843, 22.662], [0.89, 4.337, 24.467], [4.089, 4.395, 21.694], [4.142, 0.805, 21.754], [5.001, 9.809, 18.885], [8.86, 4.351, 19.401], [3.175, 4.783, 17.299], [6.21, 0.785, 18.886], [9.616, 7.842, 23.403], [9.126, 7.771, 19.718], [3.258, 4.343, 23.579], [2.743, 9.628, 21.8], [2.419, 4.363, 20.341], [3.335, 0.53, 19.716], [6.723, 9.217, 15.098], [8.147, 2.269, 15.074], [10.417, 9.656, 16.821], [5.181, 9.597, 21.07], [0.89, 0.842, 24.477], [9.205, 0.787, 19.684], [8.582, 7.24, 14.717], [0.582, 7.825, 15.97], [7.551, 6.201, 19.871], [1.929, 2.589, 23.628], [0.889, 7.836, 24.475], [4.037, 9.991, 17.114], [1.66, 9.48, 19.757], [1.378, 1.0, 16.904], [0.539, 7.976, 20.519], [2.736, 2.401, 21.758], [4.239, 6.436, 16.976], [3.217, 3.447, 15.741], [0.032, 9.007, 12.273], [7.183, 4.27, 18.139], [10.27, 2.89, 19.735], [2.875, 8.103, 16.239], [0.696, 0.696, 20.324], [1.985, 3.802, 13.976], [10.487, 5.845, 16.383], [6.497, 0.584, 14.018], [3.255, 1.462, 16.582], [9.849, 4.09, 17.443], [6.914, 6.865, 16.569], [1.867, 5.597, 15.604], [2.578, 2.887, 18.168], [5.386, 4.238, 12.213], [0.151, 0.396, 13.132], [8.624, 8.881, 16.807], [6.391, 2.663, 13.062], [7.974, 9.539, 20.194], [8.4, 3.357, 13.232], [2.569, 9.452, 14.57], [1.992, 1.507, 14.369]]}, "notes_on_the_results": {"known_limit": "Where our DFT code holds a lanthanide's 4f shell in the core, it uses pslibrary's PAW files with an added f projector. That projector was set by agreement with VASP, so a repeat in VASP isn't wholly independent. "}, "run_times": ["melt and quench of 2 cells with the learned potential PET-MAD, 64 runs (167 atoms): 2,405 to 5,706 s each on 4 vCPUs (AMD EPYC, Intel Xeon).", "r²SCAN relaxation in our DFT code, 128 runs (167 atoms): 357 to 2,439 s each on 16 vCPUs (AMD EPYC, Intel Xeon).", "HSE06 single point in our DFT code, 4 runs (167 atoms): 671 to 1,507 s each on 16 vCPUs (AMD EPYC, Intel Xeon)."]}